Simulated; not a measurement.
{"series": "XPS lines: Interstitial H, in a stack of orthorhombic Hf₀.₅Zr₀.₅O₂ between W(001) electrodes with 6.0 more O per nm², by its depth", "what_changes": "its depth. The atom with the hole differs too, as each member says", "about": "These values are gathered from the members' own records, and the series may have further members that aren't given here. A pair of members is compared in the methods that have both. The methods disagree on it if two put it in opposite orders, each by more than any stated margin, and it's otherwise too close to tell if one is within that margin. Signs are counted likewise. A percentage is null where the mean size is within the margin. Agreement between methods doesn't show that they're right.", "quantities": [{"quantity": "the change that the defect makes in an atom's O 1s binding energy, in eV", "methods_and_checks": ["XPS binding energies by ΔSCF in VASP 6.6.1, with plane waves to 420 eV and PAW potentials, in the meta-GGA r²SCAN, the meta-GGA LAK and the GGA PBEsol, each self-consistent. A binding energy is the total energy with one core electron taken from one atom, less the ground state's, with the atoms held. The valence electrons relax about the hole. The hole is spherical and has no spin, and the other core electrons are frozen, so there are no multiplets, spin–orbit splittings, satellites or widths. The structures were relaxed beforehand in our DFT code's r²SCAN. The runs have the one k-point (¼, ¼, 0), 0.2 eV of Gaussian smearing and no spin. The electron goes to the Fermi level, so the cell stays neutral. The hole's periodic images are removed by this study's own model of a Gaussian charge between grounded plates, with the oxide's calculated optical permittivity. The metal's electrons screen the hole, partly on its own atom, whose gain is counted in the bands within about 1 eV of the Fermi level. Holes are made only in the metal and within about 5.5 Å of it, since in so small a cell a further one and its images can pull the oxide's conduction band down to the Fermi level. The defect has the lowest form that a search found near its site, from starts that were built by rule or proposed by learned potentials. It's named as it was built, and its bonds show what it became. Only a few of the added and near atoms have a hole. Most near ones were picked for a bond to an added atom or for the largest change of their potential in our DFT code, so they aren't typical. The Fermi level sets its charge. Its own images are removed by that model too, with the static permittivity and a charge that is fitted to the far atoms' levels. Each binding energy is calculated as a difference from the same line in a gas, and put on an absolute scale by the measured O 1s at 539.9 eV in H₂O (as given in Huang, J. Chem. Theory Comput., 20, 7990, 2024). A shift uses no measured value. Against measurements, this study's HSE06 values (r²SCAN's at metals) were off on average by 0.32 eV (28.4%) in 55 shifts of atoms at interfaces or defects (with the right sign in 50 of the 51 of 0.3 eV or more), 0.33 eV (12.1%) in 16 shifts between layers (with the right sign in 16 of the 16 of 0.3 eV or more) and 0.42 eV (42% of a typical shift of 1 eV) in 38 lines counted from another element's or from a metal's Fermi level. Our marks are 25% with nine right signs in ten for each of the first two groups, and 0.5 eV for the third. By those, the first misses. Without GeO₂'s values, whose miss led us to change Ge's PAW file, the first group was 0.29 eV (26.6%) off, and the first misses. 49 more measured values have no calculated one. A measured peak's assignment to a bonding is itself often inferred, and some were measured on another shell, as Ga's and Ge's 3d. Of the shifts in the first two groups, O's 12 were 0.50 eV (32.1%) off. As a test of the frozen core, HSE06's shifts between gas molecules were set against all-electron ΔSCF in PySCF: O 1s was, on average over 15 shifts, 0.02 eV (1%) off. Each value is one atom's, in one small model, and atoms of one bonding differ by a few tenths of an eV in a glass. The core is frozen but for the hole."], "members": [{"member": "interstitial H, 0.4 Å outside the electrode's outer plane at interface 1: O88, 2.4 Å from the defect's centre, with bonds to two W and two Zr", "r²SCAN": -0.17, "LAK": -0.17, "PBEsol": -0.15}, {"member": "interstitial H, 0.9 Å outside the electrode's outer plane at interface 2: O255, 2.4 Å from the defect's centre, with bonds to two Hf and two W", "r²SCAN": -0.08, "LAK": -0.11, "PBEsol": -0.04}], "agreement": {"margin": 0.1, "all methods": {"on_each_member's_sign": {"agree": 1, "disagree": 0, "too_close_to_tell": 1}, "on_each_pair's_order": {"agree": 0, "disagree": 0, "too_close_to_tell": 1}}, "LAK against r²SCAN": {"on_each_member's_sign": {"agree": 1, "disagree": 0, "too_close_to_tell": 1}, "on_each_pair's_order": {"agree": 0, "disagree": 0, "too_close_to_tell": 1}, "mean_difference": -0.015, "mean_absolute_difference_as_percent_of_the_mean_size": 12.0, "mean_absolute_difference_in_changes_between_members_as_percent_of_their_mean_size": null}, "PBEsol against r²SCAN": {"on_each_member's_sign": {"agree": 1, "disagree": 0, "too_close_to_tell": 1}, "on_each_pair's_order": {"agree": 0, "disagree": 0, "too_close_to_tell": 1}, "mean_difference": 0.03, "mean_absolute_difference_as_percent_of_the_mean_size": 24.0, "mean_absolute_difference_in_changes_between_members_as_percent_of_their_mean_size": null}}}, {"quantity": "the change that the defect makes in an atom's W 4f binding energy, in eV", "methods_and_checks": ["XPS binding energies by ΔSCF in VASP 6.6.1, with plane waves to 420 eV and PAW potentials, in the meta-GGA r²SCAN, the meta-GGA LAK and the GGA PBEsol, each self-consistent. A binding energy is the total energy with one core electron taken from one atom, less the ground state's, with the atoms held. The valence electrons relax about the hole. The hole is spherical and has no spin, and the other core electrons are frozen, so there are no multiplets, spin–orbit splittings, satellites or widths. The structures were relaxed beforehand in our DFT code's r²SCAN. The runs have the one k-point (¼, ¼, 0), 0.2 eV of Gaussian smearing and no spin. The electron goes to the Fermi level, so the cell stays neutral. The hole's periodic images are removed by this study's own model of a Gaussian charge between grounded plates, with the oxide's calculated optical permittivity. The metal's electrons screen the hole, partly on its own atom, whose gain is counted in the bands within about 1 eV of the Fermi level. Holes are made only in the metal and within about 5.5 Å of it, since in so small a cell a further one and its images can pull the oxide's conduction band down to the Fermi level. The defect has the lowest form that a search found near its site, from starts that were built by rule or proposed by learned potentials. It's named as it was built, and its bonds show what it became. Only a few of the added and near atoms have a hole. Most near ones were picked for a bond to an added atom or for the largest change of their potential in our DFT code, so they aren't typical. The Fermi level sets its charge. Its own images are removed by that model too, with the static permittivity and a charge that is fitted to the far atoms' levels. Each binding energy is calculated as a difference from the same line in a gas, and put on an absolute scale by the measured W 4f₇/₂ at 37.92 eV in W(CO)₆ (as given in Chen, Lawrence Berkeley Laboratory preprint LBL-11443, 1980). A shift uses no measured value. Against measurements, this study's HSE06 values (r²SCAN's at metals) were off on average by 0.32 eV (28.4%) in 55 shifts of atoms at interfaces or defects (with the right sign in 50 of the 51 of 0.3 eV or more), 0.33 eV (12.1%) in 16 shifts between layers (with the right sign in 16 of the 16 of 0.3 eV or more) and 0.42 eV (42% of a typical shift of 1 eV) in 38 lines counted from another element's or from a metal's Fermi level. Our marks are 25% with nine right signs in ten for each of the first two groups, and 0.5 eV for the third. By those, the first misses. Without GeO₂'s values, whose miss led us to change Ge's PAW file, the first group was 0.29 eV (26.6%) off, and the first misses. 49 more measured values have no calculated one. A measured peak's assignment to a bonding is itself often inferred, and some were measured on another shell, as Ga's and Ge's 3d. Of the shifts in the first two groups, W's 3 were 0.08 eV (22%) off, too small. As a test of the frozen core, HSE06's shifts between gas molecules were set against all-electron ΔSCF in PySCF: W 4f was, in one shift, 0.20 eV (5%) too large. Each value is one atom's, in one small model, and atoms of one bonding differ by a few tenths of an eV in a glass. The core is frozen but for the hole."], "members": [{"member": "interstitial H, 0.4 Å outside the electrode's outer plane at interface 1: W78, bonded to the added H, with bonds to six W, two O and one H", "r²SCAN": -0.04, "LAK": -0.06, "PBEsol": -0.02}, {"member": "interstitial H, 0.9 Å outside the electrode's outer plane at interface 2: W11, bonded to the added H, with bonds to six W, two O and one H", "r²SCAN": 0.16, "LAK": 0.17, "PBEsol": 0.15}, {"member": "interstitial H, 3.1 Å into the electrode from the electrode's outer plane at interface 2: W32, bonded to the added H, with bonds to eleven W and one H", "r²SCAN": 0.07, "LAK": 0.09, "PBEsol": 0.05}, {"member": "interstitial H, 3.1 Å into the electrode from the electrode's outer plane at interface 2: W43, bonded to the added H, with bonds to ten W and one H", "r²SCAN": 0.12, "LAK": 0.13, "PBEsol": 0.1}], "agreement": {"margin": 0.1, "all methods": {"on_each_member's_sign": {"agree": 1, "disagree": 0, "too_close_to_tell": 3}, "on_each_pair's_order": {"agree": 2, "disagree": 0, "too_close_to_tell": 4}}, "LAK against r²SCAN": {"on_each_member's_sign": {"agree": 2, "disagree": 0, "too_close_to_tell": 2}, "on_each_pair's_order": {"agree": 3, "disagree": 0, "too_close_to_tell": 3}, "mean_difference": 0.005, "mean_absolute_difference_as_percent_of_the_mean_size": null, "mean_absolute_difference_in_changes_between_members_as_percent_of_their_mean_size": 18.5}, "PBEsol against r²SCAN": {"on_each_member's_sign": {"agree": 1, "disagree": 0, "too_close_to_tell": 3}, "on_each_pair's_order": {"agree": 2, "disagree": 0, "too_close_to_tell": 4}, "mean_difference": -0.0075, "mean_absolute_difference_as_percent_of_the_mean_size": null, "mean_absolute_difference_in_changes_between_members_as_percent_of_their_mean_size": 20.0}}}]}